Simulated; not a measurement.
{"formula": "Li5US5", "space_group": "C2/m", "property": "magnetic ordering temperature, exchange couplings and magnons", "method": {"name": "r²SCAN fit to collinear orders' energies, with a classical Monte Carlo", "program": "The DFT code and UppASD 6.0.2", "known_error": "Our tests had too few crystals with such spins to give its error."}, "notes": ["These values belong to the calculated collinear order, which may well not be the real one, and another order would have others.", "The couplings are from the energies of collinear orders, with the relaxed crystal held. 10 runs were made, in cells of up to 22 atoms. The k-meshes have 18 to 25 points.", "The Curie–Weiss temperature is much rougher than an ordering temperature, and can have the wrong sign where couplings compete.", "With the same couplings, quantum spins S would have mean-field and Curie–Weiss temperatures (S + 1)/S times as large as these classical ones.", "The remaining notes are on the crystal's structure and ground state.", "A partly filled 5f shell has several states in r²SCAN, and a calculation can end in one that is up to 0.1 eV per atom above the lowest, with another gap and another ranking of the magnetic orders.", "The ground state's moments on uranium are the spins alone, without the orbital moments that spin–orbit coupling brings. The real moments on uranium, and their order, may be quite different, or they may vanish.", "r²SCAN puts the filled 5f levels of uranium too high and the empty ones too low, so the real gap may be much wider than r²SCAN's.", "With spin–orbit coupling a gap in r²SCAN is usually too narrow, so it needn't be nearer the real one than the gap without.", "r²SCAN can choose the wrong magnetic order, or give one to a crystal that really has none."], "caution": "Some of these results are doubtful; see the notes after them.", "structure": {"cell": {"a": 12.111, "b": 5.259, "c": 7.362, "beta": 109.87}, "sites": [["Li", "2a", 0, 0, 0], ["Li", "4i", 0.3054, 0, 0.177], ["Li", "4i", 0.3099, 0, 0.6334], ["U", "2c", 0, 0, 0.5], ["S", "2d", 0, 0.5, 0.5], ["S", "4i", 0.1503, 0, 0.3191], ["S", "4i", 0.1683, 0, 0.8279]], "relaxed_in": "r²SCAN", "starting_structure": "a calculated one from the Alexandria database"}, "values": {"neel_temperature_K": null}, "ground_state": {"method": "r²SCAN", "program": "dft", "energy_above_hull_meV_per_atom": 29, "magnetic_order": "antiferromagnetic"}, "notes_on_the_results": {"notes": ["Because of the f moments of U, none of the figures below is given as a value.", "They are fitted to E = −Σ J e·e over pairs of unit vectors, so a positive J favours parallel spins. There are 5 couplings, out to 9.0 Å, which take in those of longer bonds. They have as many terms as there are energies, so nothing tests the fit. The spins are U 1.0 μB, by the orders' net moments. Spin–orbit coupling is left out, and the functional describes the f moments of U badly, so what follows may be far from the truth.", "The chief couplings in meV, each with the first atom's number of such neighbours and how their spins lie: U–U −3.03 (2 at 5.26 Å, opposed), +0.06 (4 at 6.60 Å, half opposed), −0.40 (2 at 7.36 Å, opposed), −0.13 (4 at 8.21 Å, half opposed), 0.00 (4 at 9.05 Å, parallel).", "All of one atom's couplings add up to: U +6.87 meV. In such a sum each counts as positive where it favours this order. In the model, parallel spins lie 7.0 meV per spin above this order, with the structure held.", "Cooled in UppASD, the model ends in a spiral or canted state, under 0.01 meV per spin below this order. That gain is 0.1% of the cooled state's energy. In that state the U–U pairs at 8.21 Å that are parallel in this order have a mean cosine of +0.17, and the U–U pairs at 8.21 Å that are opposed in this order have a mean cosine of −0.24.", "In a classical Monte Carlo (UppASD) the cooled state orders at 8.0 K, against 27 K in mean field. That state isn't the collinear order that was calculated, but is nearly level with it and has no net moment either. In one direction its order has next to no stiffness, since its layers or chains are hardly coupled or since couplings cancel, and a lone layer or chain of such spins never quite orders. So the Monte Carlo's figure is only an estimate: the temperature at which the order spreads across the finite sample that was simulated, or across one of its layers. Whether and where the real crystal orders would depend on its anisotropy and on quantum fluctuations, which are left out. The Curie–Weiss temperature is −28 K for these classical spins."]}, "run_times": {"this_property": ["r²SCAN single point, 4 runs (22 atoms, spin-polarised): from 5 s (18 k-points) to 15 s (24 k-points) on 16 vCPUs, summing to 38 s.", "r²SCAN single point, 6 runs (22 atoms, spin-polarised): from 12 s (25 k-points) to 33 s (24 k-points) on 4 vCPUs, summing to 1.9 min.", "UppASD, classical Heisenberg Monte Carlo temperature scan with the model's ground state and spin waves (2 spins and 16 couplings per cell, supercells of some thousands of spins): 1.7 min on 16 vCPUs (Intel Xeon).", "Together these used 45 vCPU-minutes."]}}